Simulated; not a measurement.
{"formula": "LaNpCl6", "space_group": "P-6", "property": "band gap", "method": {"name": "HSE06, without phonons or spin–orbit coupling", "program": "dft", "known_error": "We have no test on such magnets, and in our tests on four magnetic dioxides of actinides HSE06 missed the measured gap by 0.3 eV on average."}, "notes": ["Whether the gap is direct is judged in the zone of the magnetic cell, which is twice as large as the crystal's primitive cell and folds its bands.", "Spin–orbit coupling, which is left out, splits a partly filled f shell, and may change this gap markedly.", "The remaining notes are on the crystal's structure and ground state.", "A partly filled 5f shell has several states in r²SCAN, and a calculation can end in one that is up to 0.1 eV per atom above the lowest, with another gap and another ranking of the magnetic orders.", "The ground state's moments on neptunium are the spins alone, without the orbital moments that spin–orbit coupling brings. The real moments on neptunium, and their order, may be quite different, or they may vanish.", "r²SCAN puts the filled 5f levels of neptunium too high and the empty ones too low, so the real gap may be much wider than r²SCAN's, as it was by 1.5 to 2 eV in our tests of three dioxides.", "r²SCAN+rVV10 can choose the wrong magnetic order, or give one to a crystal that really has none."], "caution": "Some of these results are doubtful; see the notes after them.", "structure": {"cell": {"a": 7.406, "c": 4.335}, "sites": [["La", "1a", 0, 0, 0], ["Np", "1d", "1/3", "2/3", 0.5], ["Cl", "3j", 0.0554, 0.4228, 0], ["Cl", "3k", 0.2826, 0.2514, 0.5]], "relaxed_in": "r²SCAN+rVV10", "starting_structure": "a calculated one from the Open Quantum Materials Database"}, "values": {"band_gap_eV": 3.89, "gap_type": "indirect, but nearly direct", "least_direct_gap_eV": 3.92, "band_gap_with_spin_orbit_eV": null}, "ground_state": {"method": "r²SCAN+rVV10", "program": "dft", "energy_above_hull_meV_per_atom": 25, "band_gap_eV": 1.52, "band_gap_with_spin_orbit_eV": 1.05, "magnetic_order": "antiferromagnetic"}, "notes_on_the_results": {"notes": ["HSE06's state is the lower of two that were found with the d or f orbitals filled differently, by 8 meV per atom.", "HSE06 with spin–orbit coupling isn't set up here for magnets. The change that the coupling makes in r²SCAN+rVV10 would leave a gap of 3.43 eV, but what it does to this partly filled shell there needn't hold in HSE06."]}, "run_times": {"this_property": ["HSE06 single point with band energies, 2 runs (16 atoms, 3×3×3 k-mesh, bands at 5 k-points, spin-polarised): 7.4 to 15 min each on 16 vCPUs (Intel Xeon).", "PBEsol+U single point, 2 runs (16 atoms, 2×2×2 k-mesh, spin-polarised): 13 to 24 s each on 4 vCPUs (Intel Xeon).", "PBEsol+U search for the lowest filling of the orbitals (16 atoms, 2×2×2 k-mesh, spin-polarised, light settings): 1.7 min on 4 vCPUs (Intel Xeon).", "Together these used 6.1 vCPU-hours."]}}